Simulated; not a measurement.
{"formula": "SrAg2GaGe", "space_group": "I4mm", "property": "plasma frequency and Fermi velocity", "method": {"name": "r²SCAN", "program": "The DFT code and BoltzTraP2 26.3.1", "known_error": "In our tests on 28 metals, its plasma frequencies missed the measured ones by 13% in the median and were mostly too high, most of all in the magnets Fe and FeSn, at 1.7 and 2.6 times the measured."}, "notes": ["BoltzTraP2 interpolated the bands from 1224 irreducible k-points. The sums over the Fermi surface are at 300 K, without spin–orbit coupling. The plasma frequency is Drude's, unscreened. All electrons are taken to have one mean free path λ, which isn't calculated. Correlations that make electrons heavier are left out."], "values": {"plasma_frequency_eV": 5.49, "rms_fermi_velocity_1e5_m_per_s": 8.27, "resistivity_times_mean_free_path_1e-16_ohm_m2": 14.3, "lowest_plasma_frequency_eV": 4.71, "highest_plasma_frequency_eV": 6.8, "resistivity_times_mean_free_path_along_best_axis_1e-16_ohm_m2": 10.4, "resistivity_times_mean_free_path_along_worst_axis_1e-16_ohm_m2": 17.6}, "structure": {"cell": {"a": 4.522, "c": 10.554}, "sites": [["Sr", "2a", 0, 0, 0], ["Ag", "4b", 0, 0.5, 0.247], ["Ga", "2a", 0, 0, 0.3795], ["Ge", "2a", 0, 0, 0.614]], "relaxed_in": "r²SCAN", "starting_structure": "a calculated one from the Open Quantum Materials Database"}, "ground_state": {"method": "r²SCAN", "program": "dft", "energy_above_hull_meV_per_atom": 30, "magnetic_order": "none"}, "notes_on_the_results": {"notes": ["The plasma frequency is 4.71 eV in the ab plane and 6.80 along c, with a root mean square of 5.49. On their own k-mesh, these sums have 0.36 states per eV and atom at the Fermi level.", "The resistivity times λ is 17.6 × 10⁻¹⁶ Ω m² in the ab plane and 10.4 along c, with a harmonic mean of 14.3."]}, "run_times": {"this_property": ["r²SCAN single point with band energies, 6 runs (5 atoms, 400 k-points): from 16 s (bands at 66 k-points) to 41 s (bands at 320 k-points) on 4 vCPUs (AMD EPYC), summing to 3.2 min.", "r²SCAN single point with band energies (5 atoms, 400 k-points, bands at 1,224 k-points): 20 s on 16 vCPUs (AMD EPYC).", "BoltzTraP2, band interpolation and Boltzmann transport, 4 runs (5 atoms, 3 bands): from 9 s (66 irreducible k-points) to 22 s (1,224 irreducible k-points) on 4 vCPUs (AMD EPYC), summing to 52 s.", "Together these used 22 vCPU-minutes."]}}